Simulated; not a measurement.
{"defect": "Sn in place of Ga", "place": "0.7 Å into the amorphous InGa₃Zn₂O₈ from interface 1, amorphous InGa₃Zn₂O₈ under amorphous Al₂O₃", "stack": "amorphous Al₂O₃ on amorphous InGa₃Zn₂O₈", "series": ["an impurity on one Ga site of amorphous InGa₃Zn₂O₈ (at atom Ga14) in a stack of amorphous Al₂O₃ on amorphous InGa₃Zn₂O₈, by its element", "Sn on the Ga site of amorphous InGa₃Zn₂O₈ in a stack of amorphous Al₂O₃ on amorphous InGa₃Zn₂O₈, by its depth at interface 1, amorphous InGa₃Zn₂O₈ under amorphous Al₂O₃"], "model": "The clean cell has 270 atoms and is 11.0 × 11.0 Å in the plane. It repeats 14 Å of amorphous InGa₃Zn₂O₈ and 11 Å of amorphous Al₂O₃, with no vacuum. The periodic stack has 14 Å of amorphous InGa₃Zn₂O₈ and 11 Å of amorphous Al₂O₃, with two abrupt interfaces and no hydrogen. Both glasses were melted and quenched together, with walls to keep their cations from mixing, on the learned potential NEP89, and then annealed on the learned potential PET-MAD, while a restraint kept the layers from polarising along the normal. This one was chosen from 8 that r²SCAN relaxed, by their energies, gaps, built-in fields and odd coordinations. It was quenched as InGaZnO₄, and Ga then replaced half of the In, evenly in depth and on the sites with fewer neighbours. r²SCAN aged it by keeping whichever of 1022 local disturbances lowered it, and relaxed its atoms and its period at a fixed area. The glass rearranged on that replacement, with atoms moving by up to 2.2 Å, so a site may have other neighbours than in the InGaZnO₄ stack. It is one model of many possible local structures.", "method": "Plane-wave PAW DFT in our DFT code, with waves that fade out about a cutoff of 510 eV and end at 561, the one k-point (¼, ¼, ¼) and 0.01 eV of Gaussian smearing. The meta-GGA r²SCAN and the screened hybrid HSE06 each relaxed all the atoms, at a fixed lattice. The learned potential PET-MAD, which knows no charge, relaxed 50 starts near this site and proposed 20 forms. Rough neutral single points, and then the relaxed states' orbitals, suggested which charges could be stable with the Fermi level between about 0.0 and 4.5 eV on HSE06's scale below. No charge past ±4 was tried, nor past ±2 in a cell that differs from the clean one only by an O atom or an added H. r²SCAN relaxed the likeliest forms, and some that were built by rule, with the charge +1, 0 or −1. In each charge that it held, it also relaxed any new form among the lowest two that another learned potential found from those forms and 32 or more distortions. That search had two rounds, whose starts and forms are counted together, repeats included. The second had more and other distortions, and handed up to twice as many forms to r²SCAN. HSE06 relaxed the lowest of them and further starts, with the charge +1, 0 or −1. Each charge's lowest state was then solved again, in every functional, with a free spin and a search for lower electronic states. A charge counts only if it stays at the defect. Its periodic images are removed by this study's own solution of Komsa and Pasquarello's model, with a Gaussian charge and a fitted dipole between layers of calculated permittivity, lined up at the far atoms. As a check, HSE06 relaxed each state again in a cell of twice the area, without that search. A layer's band edges are calculated apart, in the same functional on a k-mesh, and lined up by the potential at its inner atoms. They are the bulk material's, and lack a thin layer's confinement, though a monolayer's are those of the lone sheet. A crystal's have r²SCAN's shift from spin–orbit coupling, which nothing else has, and a glass's lie in the tails of its bands. No energy has vibrations or temperature.", "known_errors": "Against 10 measured levels of dangling bonds at Si and SiC under SiO₂, HSE06 was 0.58 eV off on average (28% of the gap). That failed our check, as it did no better between like cases than predicting no change. On Si its +1/0 levels were on average 0.31 eV too low (28%), and its 0/−1 levels 0.13 eV too high (12%). On SiC those of a C adatom over a second-layer C, which may not be the measured centre, were 2.01 eV too high (62%). Against 46 measured levels of main-group defects in bulk crystals, placed in the middle of such stacks' channels, HSE06 gave a value for 43, and was 0.13 eV off on average (7% of the gap). That missed our marks, but beat predicting no change between like cases. Against 24 measured levels of transition metals placed likewise, HSE06 was 0.18 eV off on average (13% of the gap). That passed our check. Against 9 measured levels in insulators, which are less surely assigned, HSE06 gave a value for 7, and was 0.54 eV off on average (8% of the insulator's calculated gap), mostly too low. That missed our marks, but beat predicting no change between like cases. Against 36 measured valence offsets at insulators, HSE06 was 0.73 eV off on average (36% of their size), mostly too low. That missed our marks, but beat predicting no change between like cases. HSE06's isotropic hyperfine couplings were a median of 22% from 9 measured ones. That missed our marks, but beat predicting no change between like cases. A 4×4 k-mesh moved r²SCAN's formation energies of seven defects by up to 0.03 eV (about 1%) in a stack on Si that is 12 Å wide, and a Si vacancy's by 0.18 eV (about 5%) in one of 11 Å. The search for forms had one round unless the method says two, and it can miss a lower one, above all in a glass. After one round, a harder search put some charge over 0.1 eV lower in r²SCAN in 18 of 70 random defects, by 0.55 eV on average (19% of those formation energies) and up to 1.3. After two, a third round did so in 8 of 50 others, by 0.47 eV on average (23% of those formation energies) and up to 1.0. A state with fewer than two unpaired electrons had our DFT code's light search for lower electronic states, and its standard one lowered none of 180 such states. In 139 defects, VASP's r²SCAN levels on the same structures differed by 0.02 eV on average (0.8% of the first layer's HSE06 gap).", "notes": ["In HSE06 these atoms have left their sites in the clean stack, by up to 1.5 Å: in charge −1, Zn59. The energies and levels of such a charge include that rearrangement.", "A cell of twice the area moves HSE06's energy of charge −1 by +0.33 eV, so the values aren't converged to better than that.", "A level within about 1 eV of an edge of amorphous InGa₃Zn₂O₈ may be that of a carrier which the glass traps by itself, beside the defect.", "In HSE06 the valence band of amorphous Al₂O₃ reaches into the gap of amorphous InGa₃Zn₂O₈, to 0.26 eV, so a level or a Fermi level under that lies in that band.", "At a level outside the gap of amorphous InGa₃Zn₂O₈, one of the two charges would in time give its carrier to those bands. It stays at the defect here, since this thin cell's gap is wider or its own atoms hold it."], "conventions": "Edges, levels and orbitals count from each functional's own valence edge of amorphous InGa₃Zn₂O₈, where that layer comes nearest to the defect. A formation energy has the Fermi level there, and exchanges atoms with grey Sn and α-Ga. A solid element has its r²SCAN structure, a dense k-mesh, and no spin unless it's Cr, Mn, Fe, Co or Ni. A hybrid's energy for a metal is a doubtful zero, as the program often warned there of an unstable state, and its search lowered Co and Ni by 0.1 to 0.3 eV an atom. Atoms keep their numbers in the clean stack. The near atoms' places count from the defect's centre, with z across the layers. Each is at its periodic image nearest that, so a bond may cross the cell's edge. An IAO charge is an atom's charge in our DFT code's intrinsic atomic orbitals. A distortion includes any shift of whole layers against each other, which so small a cell can exaggerate.", "the_site_in_the_clean_stack_in_HSE06": {"atoms": [{"atom": "Ga14", "bonds_angstrom": ["O 1.817", "O 1.869", "O 1.892", "O 1.929"], "bond_angles_degrees": [89.9, 94.5, 99.4, 109.6, 129.8, 138.6], "iao_charge": 1.12}]}, "band_edges_eV": {"HSE06": {"amorphous InGa₃Zn₂O₈": {"valence": 0.0, "conduction": 2.86}, "amorphous Al₂O₃": {"valence": 0.26, "conduction": 5.69}}, "HISS": {"amorphous InGa₃Zn₂O₈": {"valence": 0.0, "conduction": 3.81}, "amorphous Al₂O₃": {"valence": 0.19, "conduction": 6.7}}, "TASK": {"amorphous InGa₃Zn₂O₈": {"valence": 0.0, "conduction": 2.71}, "amorphous Al₂O₃": {"valence": 0.15, "conduction": 6.27}}, "r²SCAN": {"amorphous InGa₃Zn₂O₈": {"valence": 0.0, "conduction": 1.71}, "amorphous Al₂O₃": {"valence": 0.19, "conduction": 4.56}}}, "lowest held charges as the Fermi level rises through the gap of amorphous InGa₃Zn₂O₈": {"HSE06": ["+1", "−1"], "HISS": ["+1", "−1"], "TASK": ["+1", "−1"], "r²SCAN": ["+1"]}, "charge_transition_levels": [{"charges": "+1/0", "eV": {"HSE06": 3.34, "HISS": 4.04, "TASK": 2.57, "r²SCAN": 2.33}, "against amorphous InGa₃Zn₂O₈": {"over the conduction edge": ["HSE06", "HISS", "r²SCAN"], "in the gap": ["TASK"]}, "in_HSE06": {"both_charges_can_be_the_lowest": false, "from the edges of amorphous InGa₃Zn₂O₈, eV": {"over_valence": 3.34, "under_conduction": -0.48}, "from the edges of amorphous Al₂O₃, eV": {"over_valence": 3.08, "under_conduction": 2.35}, "at the fixed atoms of charge 0": {"vertical_level_eV": 1.43, "relaxation_energy_eV": 1.91}, "eV in a cell of twice the area": 3.33}}, {"charges": "+1/−1", "eV": {"HSE06": 2.81, "HISS": 3.49, "TASK": 2.23, "r²SCAN": 1.88}, "against amorphous InGa₃Zn₂O₈": {"in the gap": ["HSE06", "HISS", "TASK"], "over the conduction edge": ["r²SCAN"]}, "in_HSE06": {"both_charges_can_be_the_lowest": true, "mass_weighted_distortion_angstrom_root_u": 25.1, "note": "The two charges differ in their bonds, so the distortion and any relaxation energy include that rebonding, which may have a barrier.", "from the edges of amorphous InGa₃Zn₂O₈, eV": {"over_valence": 2.81, "under_conduction": 0.05}, "from the edges of amorphous Al₂O₃, eV": {"over_valence": 2.55, "under_conduction": 2.88}, "eV in a cell of twice the area": 2.98}}, {"charges": "0/−1", "eV": {"HSE06": 2.28, "HISS": 2.94, "TASK": 1.88, "r²SCAN": 1.43}, "against amorphous InGa₃Zn₂O₈": {"in the gap": ["HSE06", "HISS", "TASK", "r²SCAN"]}, "in_HSE06": {"both_charges_can_be_the_lowest": false, "mass_weighted_distortion_angstrom_root_u": 21.7, "note": "The two charges differ in their bonds, so the distortion and any relaxation energy include that rebonding, which may have a barrier.", "from the edges of amorphous InGa₃Zn₂O₈, eV": {"over_valence": 2.28, "under_conduction": 0.58}, "from the edges of amorphous Al₂O₃, eV": {"over_valence": 2.03, "under_conduction": 3.41}, "at the fixed atoms of charge −1": {"vertical_level_eV": 0.79, "relaxation_energy_eV": 1.49}, "eV in a cell of twice the area": 2.63}}], "U = E(q+1) + E(q−1) − 2E(q), in eV, by q": {"0": {"HSE06": -1.06, "HISS": -1.1, "TASK": -0.69, "r²SCAN": -0.9}}, "charge_states": [{"charge": "+1", "formation_energy_eV": {"HSE06": -1.3, "HISS": -1.8, "r²SCAN": -0.56}, "in_HSE06": {"net_spin_moment_mu_B": 0, "atoms": [{"atom": "Sn271", "bonds_angstrom": {"O264": 1.938, "O84": 1.966, "O138": 1.985, "O260": 2.005}, "bond_angles_degrees": [88.2, 91.8, 96.9, 110.9, 130.3, 143.3], "iao_charge": 1.79}], "new_bonds_angstrom": {"O84–Sn271": 1.97, "O138–Sn271": 1.99, "O260–Sn271": 2.0, "O264–Sn271": 1.94}, "largest_move_of_a_host_atom_angstrom": {"within 5 Å": 0.23, "beyond": 0.15}, "included_correction_for_periodic_images_eV": 0.08, "near_atoms_angstrom": {"Sn271": [0.44, -0.31, 0.47], "O264": [0.12, 1.59, 0.63], "O138": [-0.32, -1.64, -0.79], "O260": [-0.8, -0.89, 1.93], "O84": [2.21, -0.65, -0.33], "Zn59": [1.44, -2.23, -1.62], "O268": [-2.93, -1.03, -0.25], "O115": [1.67, -0.27, 2.71], "Al178": [-0.01, 2.39, 2.19], "Ga3": [-2.0, -2.16, -1.44], "O62": [0.97, -2.81, 1.55], "Al180": [-2.78, -1.0, 1.6], "O241": [1.26, -1.03, -3.21], "Al157": [0.06, -0.29, 3.59], "Ga7": [3.51, 0.73, -0.41], "O262": [-0.75, 1.3, 3.32], "Al192": [-0.65, -2.73, 2.46]}}, "change of HSE06's formation energy in a cell of twice the area, eV": 0.0, "higher_forms_without_the_electronic_search": {"r²SCAN": [{"eV_higher": 0.33, "net_spin_moment_mu_B": 0, "new_bonds_angstrom": {"Ga7–O83": 2.03, "Ga7–O117": 2.01, "O84–Al182": 2.01, "O84–Sn271": 1.98, "O115–Sn271": 2.3, "O134–Al182": 2.07, "O138–Sn271": 2.03, "O260–Sn271": 2.03, "O264–Sn271": 1.96}, "broken_bonds_angstrom": {"Ga7–O84": 3.6, "Zn44–O83": 2.51}}]}}, {"charge": "0", "formation_energy_eV": {"HSE06": 2.04, "HISS": 2.23, "r²SCAN": 1.77}, "in_HSE06": {"net_spin_moment_mu_B": 1, "atoms": [{"atom": "Sn271", "bonds_angstrom": {"O84": 2.059, "O264": 2.072, "O138": 2.1, "O260": 2.119}, "bond_angles_degrees": [84.3, 84.9, 96.0, 103.0, 110.9, 171.7], "iao_charge": 1.36}], "new_bonds_angstrom": {"O84–Sn271": 2.06, "O138–Sn271": 2.1, "O260–Sn271": 2.12, "O264–Sn271": 2.07}, "largest_move_of_a_host_atom_angstrom": {"within 5 Å": 0.42, "beyond": 0.11}, "hirshfeld_spins": {"Sn271": 0.43, "O138": 0.15, "O264": 0.15}, "hyperfine_couplings_MHz": [{"atom": "Sn271", "isotope": "Sn-119", "isotropic": -12841.5, "principal_values": [-13207.0, -12689.5, -12628.1]}, {"atom": "O264", "isotope": "O-17", "isotropic": -147.7, "principal_values": [-196.0, -123.8, -123.2]}, {"atom": "O138", "isotope": "O-17", "isotropic": -82.9, "principal_values": [-134.5, -57.1, -57.0]}, {"atom": "O84", "isotope": "O-17", "isotropic": -36.2, "principal_values": [-55.0, -27.0, -26.5]}], "localised_orbitals": [{"eV": 2.06, "spin": "up", "filling": 1.0, "share_on_the_near_atoms": 0.85, "largest_shares": {"Sn271": 0.41, "O264": 0.14, "O138": 0.14, "O84": 0.06}}, {"eV": 4.01, "spin": "down", "filling": 0.0, "share_on_the_near_atoms": 0.43, "largest_shares": {"Sn271": 0.2, "O264": 0.07, "O138": 0.07, "O84": 0.03}}], "included_correction_for_periodic_images_eV": 0.0, "near_atoms_angstrom": {"Sn271": [0.0, 0.0, 0.0], "O84": [1.95, -0.57, -0.33], "O264": [0.2, 1.95, 0.68], "O138": [-0.47, -1.89, -0.79], "O260": [-0.72, -0.8, 1.83], "Zn59": [1.34, -2.24, -1.49], "O268": [-2.98, -1.0, -0.26], "Al180": [-2.76, -0.98, 1.59], "O115": [1.81, -0.23, 2.87], "Al178": [0.04, 2.49, 2.32], "Ga3": [-2.15, -2.2, -1.5], "O62": [1.01, -2.89, 1.57], "Ga7": [3.36, 0.65, -0.4], "Al157": [0.15, -0.23, 3.51], "Al192": [-0.6, -2.65, 2.38], "O241": [1.22, -1.15, -3.22], "O262": [-0.74, 1.33, 3.33]}}, "change of HSE06's formation energy in a cell of twice the area, eV": -0.02, "higher_forms_without_the_electronic_search": {"HSE06": [{"eV_higher": 0.15, "net_spin_moment_mu_B": 1, "new_bonds_angstrom": {"Ga2–O84": 1.87, "Ga3–O103": 2.0, "Ga7–O117": 1.88, "Ga29–O261": 2.07, "Ga39–O72": 1.93, "Zn47–O138": 2.07, "Zn59–O75": 2.08, "O84–Sn271": 2.01, "O260–Sn271": 2.09, "O264–Sn271": 2.05}, "broken_bonds_angstrom": {"Ga2–O72": 3.16, "Ga7–O84": 2.62, "Ga25–O117": 2.87, "Zn41–O103": 2.46, "Zn47–O240": 2.9, "Zn59–O84": 3.45, "O106–Al179": 2.47}}], "r²SCAN": [{"eV_higher": 0.16, "net_spin_moment_mu_B": 1, "new_bonds_angstrom": {"Ga2–O84": 1.9, "Ga3–O103": 2.02, "Ga7–O117": 1.95, "Ga29–O261": 2.08, "Ga39–O72": 1.95, "Zn47–O138": 2.09, "Zn59–O75": 2.08, "O84–Sn271": 2.06, "O260–Sn271": 2.11, "O264–Sn271": 2.05}, "broken_bonds_angstrom": {"Ga2–O72": 3.05, "Ga25–O117": 2.68, "Zn47–O240": 2.87, "Zn59–O84": 3.6, "O106–Al179": 2.35}}]}}, {"charge": "−1", "formation_energy_eV": {"HSE06": 4.32, "HISS": 5.17, "r²SCAN": 3.2}, "in_HSE06": {"net_spin_moment_mu_B": 0, "atoms": [{"atom": "Sn271", "bonds_angstrom": {"O264": 2.107, "O84": 2.181, "O260": 2.304}, "bond_angles_degrees": [91.8, 98.3, 112.4], "iao_charge": 1.06}, {"atom": "Ga2", "bonds_angstrom": {"O90": 1.838, "O241": 1.856, "O102": 1.887, "O84": 1.891}, "bond_angles_degrees": [83.5, 89.7, 114.6, 118.8, 125.5, 129.0], "iao_charge": 1.07, "iao_charge_in_the_clean_stack": 1.07}, {"atom": "O72", "bonds_angstrom": {"Ga1": 1.847, "Ga39": 1.96, "In21": 2.073}, "bond_angles_degrees": [105.0, 105.2, 121.0], "iao_charge": -0.81, "iao_charge_in_the_clean_stack": -0.8}, {"atom": "Ga25", "bonds_angstrom": {"O225": 1.858, "O122": 1.886, "O106": 1.901, "O229": 1.901}, "bond_angles_degrees": [90.2, 99.0, 102.9, 115.5, 117.6, 121.8], "iao_charge": 1.15, "iao_charge_in_the_clean_stack": 1.15}, {"atom": "O117", "bonds_angstrom": {"Ga8": 1.84, "Ga7": 1.957, "In31": 2.247}, "bond_angles_degrees": [101.5, 125.4, 132.7], "iao_charge": -0.81, "iao_charge_in_the_clean_stack": -0.8}, {"atom": "Zn47", "bonds_angstrom": {"O216": 1.893, "O138": 1.981, "O246": 1.987, "O226": 2.06}, "bond_angles_degrees": [86.6, 95.2, 98.4, 108.1, 109.8, 141.1], "iao_charge": 1.54, "iao_charge_in_the_clean_stack": 1.55}, {"atom": "O240", "bonds_angstrom": {"Al164": 1.77, "Al153": 1.818, "Al172": 1.89}, "bond_angles_degrees": [96.4, 122.0, 126.8], "iao_charge": -0.92, "iao_charge_in_the_clean_stack": -0.94}, {"atom": "Zn59", "bonds_angstrom": {"O138": 1.87, "O112": 1.906, "O75": 2.058, "O241": 2.255, "Zn56": 2.69}, "iao_charge": 1.5, "iao_charge_in_the_clean_stack": 1.53}], "new_bonds_angstrom": {"Ga2–O84": 1.89, "Ga3–O103": 2.04, "Ga7–O117": 1.96, "Ga11–O264": 2.04, "Ga29–O261": 2.05, "Ga39–O72": 1.96, "Zn47–O138": 1.98, "Zn59–O75": 2.06, "O84–Sn271": 2.18, "O260–Sn271": 2.3, "O264–Sn271": 2.11}, "broken_bonds_angstrom": {"Ga2–O72": 3.16, "Ga25–O117": 2.85, "Zn47–O240": 2.83, "Zn59–O84": 3.9}, "largest_move_of_a_host_atom_angstrom": {"within 5 Å": 1.56, "beyond": 0.52}, "localised_orbitals": [{"eV": 1.36, "spin": "both", "filling": 1.0, "share_on_the_near_atoms": 0.88, "largest_shares": {"Sn271": 0.41, "O84": 0.14, "O264": 0.1, "O138": 0.08}}], "included_correction_for_periodic_images_eV": 0.06, "near_atoms_angstrom": {"Sn271": [0.07, 0.15, -0.1], "O260": [-0.69, -0.84, 1.85], "O264": [0.21, 2.03, 0.84], "O84": [2.19, -0.2, -0.43], "O138": [-0.9, -2.7, -0.94], "O268": [-2.94, -0.95, -0.28], "Al180": [-2.71, -1.02, 1.54], "O115": [1.84, -0.24, 2.88], "Ga2": [2.54, -0.74, -2.21], "O62": [1.05, -2.92, 1.56], "Al157": [0.17, -0.26, 3.51], "Al178": [-0.02, 2.5, 2.51], "O241": [1.07, -1.43, -3.11], "Al192": [-0.58, -2.65, 2.38], "O262": [-0.76, 1.27, 3.42], "Ga3": [-2.54, -2.23, -1.67], "Ga7": [3.61, 1.22, -0.45], "Zn59": [0.49, -3.32, -2.03], "O225": [3.29, 1.69, 1.36], "O226": [-2.23, -2.82, 1.73], "O102": [3.31, 0.98, -2.35], "Zn47": [-1.8, -4.08, 0.15], "O122": [1.61, 2.85, 3.05], "O106": [1.78, 4.35, 0.51], "O112": [1.77, -4.36, -1.06], "Ga25": [2.87, 3.45, 1.78], "O90": [3.53, -2.2, -2.71], "O117": [4.01, 3.1, -0.81], "O216": [-0.29, -5.14, 0.57], "O246": [-3.3, -3.96, -1.16], "Ga39": [3.03, 2.22, -3.75], "Zn56": [2.32, -3.1, -3.99], "In31": [2.74, 4.82, -1.5], "Al153": [-3.9, -3.38, 2.57], "O75": [0.46, -4.33, -3.82], "O72": [3.49, 0.68, -4.87], "Al164": [-1.72, 5.31, 3.01], "O240": [-3.25, -5.07, 2.38], "O229": [4.04, 4.39, 2.94], "Ga8": [-5.4, 3.94, -0.44], "In21": [2.44, 0.96, -6.64], "Al172": [-4.89, 5.03, 2.66], "Ga1": [5.23, 0.36, -5.4]}}, "change of HSE06's formation energy in a cell of twice the area, eV": 0.33, "higher_forms_without_the_electronic_search": {"r²SCAN": [{"eV_higher": 0.45, "net_spin_moment_mu_B": 0, "new_bonds_angstrom": {"Ga3–O103": 2.1, "Ga11–O264": 2.07, "Zn47–O138": 2.03, "O82–Al176": 2.09, "O84–Sn271": 2.16, "O260–Sn271": 2.27, "O264–Sn271": 2.12}, "broken_bonds_angstrom": {"Zn47–O240": 3.02, "O82–Al149": 2.59}}, {"eV_higher": 0.51, "net_spin_moment_mu_B": 0, "new_bonds_angstrom": {"Ga2–O84": 2.01, "Ga3–O103": 2.0, "Ga11–O264": 2.04, "Ga25–O264": 1.94, "Zn56–O241": 2.18, "O138–Sn271": 2.07, "Al188–O229": 1.93, "O260–Sn271": 2.18, "O268–Sn271": 2.27}, "broken_bonds_angstrom": {"Ga25–O229": 3.46, "Zn41–O103": 2.39, "Al146–O213": 2.6}}, {"eV_higher": 0.54, "net_spin_moment_mu_B": 0, "new_bonds_angstrom": {"Ga11–O264": 2.0, "O82–Al176": 2.12, "O84–Sn271": 2.16, "O138–Sn271": 2.26, "O260–Sn271": 2.33, "O264–Sn271": 2.28}, "broken_bonds_angstrom": {"O82–Al149": 2.59}}]}}], "agreement_of_the_functionals": {"formation_energies_of_one_sign": "3 of 3"}, "run_times": ["r²SCAN relaxation in our DFT code, 21 runs (270 atoms): 85 to 890 s each on 16 vCPUs (AMD EPYC, Intel Xeon).", "search of the defect's forms with the learned potential PET-MAD, 2 runs (270 atoms): 232 to 390 s each on 16 vCPUs (AMD EPYC, Intel Xeon).", "r²SCAN single point with a search for lower states in our DFT code, 5 runs (270 atoms): 137 to 387 s each on 16 vCPUs (AMD EPYC, Intel Xeon).", "r²SCAN rough single points on the proposed forms in our DFT code, 6 runs (270 atoms): 62 to 185 s each on 16 vCPUs (AMD EPYC, Intel Xeon).", "relaxations with a learned potential, and not DFT, 6 runs (270 atoms): 10 to 15 s each on one shared H100.", "HSE06 relaxation in our DFT code, 5 runs (270 to 540 atoms): 23 to 56 s each on one H200.", "HSE06 single point with a search for lower states in our DFT code, 3 runs (270 atoms): 588 to 1,993 s each on 32 vCPUs (AMD EPYC).", "HSE06 relaxation in our DFT code (270 atoms): 442 s on 16 vCPUs (AMD EPYC).", "HSE06 single point with a search for lower states in our DFT code, 3 runs (270 atoms): 33 to 38 s each on one H200.", "HISS single point with a search for lower states in our DFT code, 3 runs (270 atoms): 48 to 53 s each on one H200.", "HISS single point with a search for lower states in our DFT code (270 atoms): 559 s on 32 vCPUs (AMD EPYC).", "TASK single point with a search for lower states in our DFT code, 4 runs (270 atoms): 145 to 191 s each on 16 vCPUs (AMD EPYC).", "HSE06 relaxation in our DFT code, 3 runs (540 atoms): 42 to 83 s each on one H100."]}